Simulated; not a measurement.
{"formula": "GdTaO4", "space_group": "P2/c", "property": "core-level shift in X-ray photoemission", "of": {"line": "O 1s", "reference": "IrO₂, in space group 136"}, "method": {"name": "r²SCAN without spin–orbit coupling, with a core electron taken out of one atom in a supercell of 48 atoms, and the valence electrons relaxed (ΔSCF). Our own script subtracts the reference crystal's result", "program": "VASP 6.6.1, with our DFT code and pydefect 0.10.1 for a charged supercell's images", "known_error": "Our only tests on magnets were ten lines of Fe, Co, Ni, NiO, Co₃Sn₂S₂, CuBi₂O₄ and VN (to which r²SCAN gives moments), of which divalent Cu's lay 1.5 eV below the measured one, and the others from 0.7 below to 0.4 above, while in ionic oxides without moments most lines were about 1 eV too high."}, "notes": ["The spins were started in the crystal's antiferromagnetic order. The reference, IrO₂, is calculated with no moments allowed, so any shift includes what the moments themselves do.", "The hole leaves the supercell charged. The screening part includes a correction of +0.50 eV for its periodic images, with the electrons' permittivity of 4.7 to 5.2 that our DFT code gives in PBEsol.", "Counted from the valence band's top, as the known error's measurements of such crystals are too, a shift tells as much of that top as of the atom's charge. Counted from the Fermi level, as most spectra are, the line would lie higher by up to that top's real distance from the conduction band. The top is r²SCAN's, whose error differs between kinds of state, so a small shift between two crystals with unlike tops may be the functional's.", "The f states of Gd are treated as ordinary bands, without spin–orbit coupling or a correction for their correlation. If they lie at the valence band's top, the energy, which is counted from there, is less sure than usual.", "The sites of O are numbered as the structure lists them, and a value without a site is the mean over its atoms.", "A positive shift is a higher binding energy than the reference's. The initial-state part is from the level's depth in the ground state, and the screening part is positive where the hole is screened less well than in the reference. Satellites, vibrations and surfaces are left out.", "The level's depth is from the crystal's own cell, and the screening part from two runs of the supercell with the same settings, with the hole and without. There the hole's atom is a species of its own, and the others may have softer PAW files.", "The reference was calculated at its measured structure.", "The remaining notes are on the crystal's structure and ground state.", "In a wide-gap oxide of Ti, V, Nb, Ta, Mo or W, the gap in r²SCAN is typically 0 to 15% below the measured edge of absorption, by our tests.", "r²SCAN can choose the wrong magnetic order, or give one to a crystal that really has none."], "values": {"binding_energy_from_the_valence_band_top_eV": 527.83, "binding_energy_shift_eV": -2.17, "initial_state_part_eV": -3.66, "screening_part_eV": 1.49, "binding_energy_from_the_valence_band_top_by_site_eV": {"O1": 527.67, "O2": 527.99}, "binding_energy_shift_by_site_eV": {"O1": -2.33, "O2": -2.01}, "initial_state_part_by_site_eV": {"O1": -3.81, "O2": -3.51}, "screening_part_by_site_eV": {"O1": 1.48, "O2": 1.5}, "counted_from": "the valence band's top", "reference_counted_from": "the Fermi level"}, "structure": {"cell": {"a": 5.167, "b": 5.515, "c": 5.356, "beta": 96.67}, "sites": [["Gd", "2e", 0, 0.2342, 0.25], ["Ta", "2f", 0.5, 0.6913, 0.25], ["O", "4g", 0.2535, 0.0877, 0.604], ["O", "4g", 0.2713, 0.437, 0.9921]], "relaxed_in": "r²SCAN", "starting_structure": "a calculated one from the Materials Project"}, "ground_state": {"method": "r²SCAN", "program": "our DFT code", "energy_above_hull_meV_per_atom": 0, "magnetic_order": "antiferromagnetic"}, "run_times": {"this_property": ["Our DFT code, PBEsol DFPT permittivity and Born charges with their ground state (12 atoms, 60 k-points, 96-point k-mesh for the field's response in a reduced basis, 192-point k-mesh for the sum of the electric susceptibility, spin-polarised): 73 s on 16 vCPUs (AMD EPYC).", "pydefect, image-charge correction: 1 s on 4 vCPUs (Intel Xeon).", "Its runs, timed or not, include those on its reference."]}}